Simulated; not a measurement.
{"formula": "Na2Li2B2O5", "space_group": "Cmcm", "property": "refractive index and optical absorption", "method": {"name": "r²SCAN by independent particles, moved to HSE06's gap, without excitons, local fields, phonons or spin–orbit coupling", "program": "dft", "known_error": "In our tests on 54 crystals with direct gaps over 1.2 eV, it missed the refractive index measured below the gap by 3% on average, while Abbe numbers were about a quarter too high, and absorption near the edge was often only half the measured."}, "notes": ["The onsets share the error of HSE06's gap. In our tests on 19 crystals other than halides to which it gave over 6 eV, HSE06 missed the measured gap, mostly an edge of absorption, by 0.65 eV on average, and was usually too narrow.", "The remaining notes are on the crystal's structure and ground state.", "The gap in r²SCAN is typically 20 to 30% too narrow, by our tests."], "values": {"refractive_index_at_long_wavelengths": 1.55, "electronic_permittivity": 2.4, "refractive_index_at_589_nm": 1.56, "refractive_index_at_589_nm_by_polarisation": {"along a": 1.51, "along b": 1.6, "along c": 1.57}, "birefringence_at_long_wavelengths": 0.088, "birefringence_at_589_nm": 0.092, "abbe_number": 68, "onset_of_direct_absorption_at_1_per_μm_eV": 6.89, "onset_above_band_gap_eV": 0.63, "onset_of_direct_absorption_at_10_per_μm_eV": 8.08, "direct_absorption_at_589_nm_per_μm": 0, "efficiency_of_an_ideal_solar_cell_0.5_μm_thick_by_direct_absorption_percent": 0.0}, "structure": {"cell": {"a": 3.275, "b": 9.978, "c": 13.365}, "sites": [["Na", "4a", 0, 0, 0], ["Na", "4c", 0, 0.1235, 0.25], ["Li", "8f", 0, 0.2899, 0.5688], ["B", "8f", 0, 0.4105, 0.1523], ["O", "4c", 0, 0.3552, 0.25], ["O", "8f", 0, 0.3179, 0.0764], ["O", "8f", 0, 0.4561, 0.6355]], "relaxed_in": "r²SCAN", "starting_structure": "a measured one from the Crystallography Open Database"}, "ground_state": {"method": "r²SCAN", "program": "dft", "energy_above_hull_meV_per_atom": 0, "magnetic_order": "none"}, "notes_on_the_results": {"notes": ["Every transition is moved up by 1.14 eV, which makes the least direct gap 6.26 eV, as in HSE06. That is also its band gap.", "The transition across r²SCAN's least direct gap, at Γ, is forbidden or nearly so: its Kane energy 2|p|²/m is under 0.01 eV. The first transition at that point whose mean Kane energy is 1 eV or more lies 0.71 eV higher.", "Direct absorption that is under 1 per μm, but can still matter in a thick piece, begins at the least direct gap of 6.26 eV.", "Some polarisation reaches 1 per μm at 6.63 eV, and at 7.13 eV all of them do, a spread of 0.50 eV. By axis, it is first reached at 7.13 eV along a, 7.01 eV along b and 6.63 eV along c.", "Up to 13 eV, the mean ε₂, smoothed, has peaks of 2.8 at 9.3 eV and 3.3 at 11.2 eV."]}, "run_times": {"this_property": ["HSE06 single point with band energies (22 atoms, 24 k-points, bands at 4 k-points): 15 s on 16 vCPUs (AMD EPYC).", "r²SCAN single point with independent-particle optics, 2 runs (22 atoms, 96 k-points): 16 s (1 k-point for the optics, 37 empty bands) and 3.1 min (54 empty bands) on 4 vCPUs (AMD EPYC).", "Together these used 17 vCPU-minutes."]}}